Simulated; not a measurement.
{"formula": "Ge2ON2", "space_group": "Imm2", "property": "Bader charges", "method": {"name": "r²SCAN, with Bader's analysis of the density", "program": "our DFT code", "known_error": "In our tests on over 100 crystals, our DFT code's and VASP's mean charges of an element differed by 0.01 e in the median, and by about 0.3 e at most, in perchlorates, where our DFT code's match a calculation with all the electrons."}, "notes": ["A Bader charge is not an oxidation state: in a salt it's usually smaller, and in an alloy it also counts how the atoms share the space.", "Our own script averages the atoms' charges, and gives any maximum of the density on a bond between two like atoms of a non-metal or metalloid to those atoms.", "The remaining notes are on the crystal's structure and ground state.", "The gap in r²SCAN is typically 20 to 30% too narrow, by our tests."], "caution": "The crystal's structure or ground state is in some doubt; see the notes after the results.", "values": {"mean_charges_e": {"Ge": 2.28, "O": -1.29, "N": -1.63}, "mean_basin_volumes_Å3": {"Ge": 8.6, "O": 17.2, "N": 17.0}}, "structure": {"cell": {"a": 3.067, "b": 9.223, "c": 4.873}, "sites": [["Ge", "4d", 0, 0.1756, 0], ["O", "2a", 0, 0, 0.1405], ["N", "4d", 0, 0.2948, 0.3039]], "relaxed_in": "r²SCAN", "starting_structure": "a calculated one from the Alexandria database"}, "ground_state": {"method": "r²SCAN", "program": "our DFT code", "energy_above_hull_meV_per_atom": 31, "magnetic_order": "none"}, "notes_on_the_results": {"notes": ["The remaining notes are on the crystal's structure and ground state.", "Another structure of this formula, a measured one (COD 1001224) in space group Cmc2_1, lies 26 meV per atom below the crystal."]}, "run_times": {"this_property": ["Our DFT code, r²SCAN single point with Bader charges (5 atoms, 540 k-points): 11 s on 4 vCPUs (AMD EPYC)."]}}